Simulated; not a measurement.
{"material": "amorphous SiO₂/largely crystalline HfO₂ with an oxide layer of 75% Nb and 25% Ga", "family": "dipole layers between amorphous silica and largely crystalline hafnia", "design": {"dopant": "Ga", "codopant": "Nb", "share": 75}, "added_cations_1e14_per_cm2": {"Ga": 1.81, "Nb": 5.44}, "method": "Learned potentials made this structure. NEP89 quenched the two films, and PET-MAD relaxed them, and then, with every mass set to 25 u, melted the middle of the stack at 5000 K, held it at 3200 K for 4.5 ps, cooled it to 1400 K in 9 ps and then to 100 K, and relaxed it. r²SCAN at 500 eV (PAW, Γ point, dipole correction) then relaxed it for up to 12 steps, towards 0.12 eV/Å. Atoms tagged 0 stayed where the potentials put them, and those tagged 2 moved as one body. The undoped stacks' and crystalline oxides' values were calculated beforehand in the DFT code, with the same PAW files. A threshold shift is the vacuum step of a blank, which is the same stack with a layer of HfO₂, less this stack's.", "check_against_measurements": "This method missed its check: for six elements, differences between mean shifts were 0.32 V off, where 0.25 was allowed and predicting no change gives 0.44. That supports a large change's direction, and not its size. The other quantities are unchecked. No measured shift was compared for Ga. No measured shift was compared for Nb.", "limits": "There is no silicon channel, gate metal or fixed charge, and the layer was put at the interface by hand. The potentials have no explicit long-range electrostatics. PET-MAD's energies favour large dipoles more than r²SCAN's do, so it probably exaggerates differences between layers. The slab's free faces can set its gap. The melt's height is fixed by an assumed volume for each oxide, which the added thickness mostly repeats.", "note": "This is one small glass. Its step scatters from glass to glass by 0.6 to 1.2 V, depending on the layer, so only the mean of many is a prediction. A state's shares are as the DFT code divides it among the atoms, and another division would give other shares.", "zero_of_the_shifts": "The blank only adds HfO₂ to HfO₂, which should shift nothing, yet its vacuum step lies 0.26 ± 0.05 V from that of the stack with no layer, for an unknown cause. So the zero of these shifts is unsure by about that much, and those from the blank were mostly more negative than the measured ones. This layer's mean shift is negative from the blank and positive from the stack with no layer, so the calculation doesn't show which way it moves a threshold.", "threshold_shift_of_all_cells_V": {"mean": -0.053, "standard_error": 0.064, "cells": 125, "mean_from_the_stack_with_no_layer": 0.201}, "r2SCAN": {"vacuum_step_hafnia_less_silica_eV": -1.3, "slab_gap_eV": 3.433, "highest_filled_state_shares": {"Si": 0.0, "O": 0.95, "Hf": 0.04, "Nb": 0.0, "Ga": 0.0}, "lowest_empty_state_shares": {"Si": 0.0, "O": 0.33, "Hf": 0.06, "Nb": 0.6, "Ga": 0.01}, "threshold_shift_V": -0.305, "largest_force_left_eV_per_angstrom": 0.074, "dopants": {"Ga": {"effective_coordination_number": 4.26, "oxygen_bond_angstrom": 1.89, "share_of_its_oxygens_on_Si": 0.0, "share_of_its_oxygens_on_Hf": 0.56}, "Nb": {"effective_coordination_number": 4.5, "oxygen_bond_angstrom": 1.916, "share_of_its_oxygens_on_Si": 0.19, "share_of_its_oxygens_on_Hf": 0.62}}, "Si_O_Si_bridges": 44, "oxygens_on_one_Si": 8, "O_O_bonds": 0}, "structure_from_the_learned_potentials": {"cell_angstrom": [10.5, 10.5, 30.0], "elements": "Si Si O O Si O O Si O Si Si Si O O O O Si Si O O O O Si O O O O O Si O Si O O O O O Si O Si O Si O O O O O O O O O Si O Si Si Si Si O Si O O O O O Si Si O O O O O O Si O Hf O Hf O O O O O O O O O Hf O Hf Hf O O O O O O Hf Hf O Hf Hf O O O O O O Hf Hf O Hf Hf Hf O O Hf O Hf O O Hf O Hf O O Hf Hf O Hf O O O O O O Hf O O O O Hf O Hf O O O O O Nb O O Nb Nb Ga O O O O O Ga O O Nb O Nb O O Nb O O O", "tags": "01100001000110100010110101011010010101101011100000010111000111101101010122212111112121121221121211112112222111212221222222221211222111221122111111111111111111111111111111", "positions_angstrom": [[4.136, 7.156, 6.628], [7.209, 10.026, 12.518], [7.71, 3.163, 11.732], [8.192, 3.64, 8.946], [0.783, 10.255, 6.28], [3.46, 0.611, 9.312], [5.888, 6.121, 8.846], [3.241, 4.824, 12.808], [10.328, 5.417, 8.225], [1.398, 2.364, 6.773], [1.23, 7.497, 6.199], [6.335, 8.374, 15.099], [8.374, 9.246, 11.662], [1.045, 3.868, 6.349], [2.501, 2.745, 10.239], [9.166, 0.664, 9.145], [3.33, 0.616, 7.704], [4.938, 7.411, 9.243], [4.57, 4.896, 13.731], [4.761, 0.127, 7.165], [5.585, 2.104, 12.968], [7.768, 8.731, 15.822], [5.347, 4.935, 7.824], [3.474, 0.844, 11.846], [4.253, 4.158, 8.734], [6.521, 9.066, 13.629], [7.31, 9.97, 7.381], [1.472, 6.682, 10.133], [8.972, 7.796, 11.33], [4.71, 5.647, 6.509], [8.742, 3.56, 10.507], [0.608, 2.029, 8.154], [0.932, 1.259, 5.644], [1.07, 0.559, 10.39], [3.703, 7.352, 8.187], [3.876, 4.551, 11.342], [5.804, 9.42, 7.449], [5.109, 2.366, 10.446], [9.249, 5.704, 12.372], [8.168, 1.87, 6.999], [10.498, 1.452, 9.553], [9.794, 10.191, 6.876], [7.879, 0.896, 13.151], [6.04, 0.022, 11.488], [2.588, 6.314, 12.584], [0.265, 6.257, 5.756], [1.03, 7.616, 7.828], [5.348, 8.243, 6.381], [2.071, 10.156, 7.298], [5.714, 8.797, 8.953], [7.937, 3.423, 7.373], [9.998, 2.561, 10.577], [8.584, 0.428, 7.623], [2.566, 1.141, 10.534], [3.955, 3.483, 10.156], [2.533, 7.282, 11.234], [6.418, 3.913, 7.196], [10.377, 4.962, 6.662], [2.784, 7.264, 5.771], [4.069, 7.437, 10.644], [1.952, 8.547, 12.109], [9.456, 4.945, 10.947], [7.499, 2.627, 18.378], [0.256, 6.779, 8.993], [5.044, 1.291, 11.679], [9.534, 7.583, 9.794], [2.973, 2.084, 7.075], [10.171, 7.135, 12.365], [0.846, 8.879, 5.429], [7.932, 6.642, 11.928], [8.918, 4.305, 6.418], [7.184, 2.414, 13.12], [3.515, 0.402, 24.507], [10.135, 7.4, 23.044], [6.001, 2.15, 22.744], [8.52, 5.667, 20.469], [5.999, 5.65, 22.751], [4.632, 7.482, 20.91], [4.516, 8.778, 18.672], [9.962, 5.49, 19.031], [4.399, 2.724, 18.527], [9.497, 3.783, 16.339], [0.75, 9.148, 22.751], [7.191, 5.797, 18.91], [0.747, 5.651, 22.757], [0.542, 3.911, 14.729], [6.397, 4.278, 16.827], [2.222, 2.151, 24.136], [3.327, 9.154, 16.922], [8.764, 3.899, 24.512], [8.724, 2.156, 22.548], [7.318, 7.487, 20.814], [9.912, 0.396, 20.918], [3.477, 2.157, 22.552], [7.441, 0.392, 20.418], [10.135, 3.9, 23.041], [3.415, 2.193, 20.415], [4.715, 5.742, 19.005], [0.647, 3.828, 19.3], [8.418, 2.095, 20.357], [6.0, 9.149, 22.748], [4.348, 3.18, 15.784], [9.882, 3.847, 20.906], [3.476, 9.148, 22.555], [3.513, 3.9, 24.51], [8.722, 5.649, 22.555], [2.221, 5.649, 24.14], [3.388, 9.244, 20.366], [2.148, 7.468, 20.364], [8.49, 9.204, 20.485], [2.221, 9.148, 24.139], [0.614, 7.211, 19.013], [8.764, 0.403, 24.502], [8.762, 7.4, 24.514], [7.47, 9.148, 24.136], [1.907, 5.447, 18.673], [10.138, 0.4, 23.035], [6.322, 3.899, 24.561], [3.472, 5.649, 22.554], [7.472, 2.151, 24.132], [3.512, 7.399, 24.509], [4.888, 0.401, 23.037], [6.325, 0.402, 24.562], [1.072, 3.898, 24.568], [3.261, 5.684, 20.381], [7.47, 5.649, 24.139], [9.843, 7.368, 17.278], [6.042, 4.06, 19.018], [1.075, 0.401, 24.562], [1.072, 7.402, 24.571], [6.322, 7.4, 24.564], [10.035, 2.022, 19.017], [1.959, 2.106, 18.794], [1.147, 6.242, 15.027], [4.884, 3.9, 23.036], [8.724, 9.146, 22.554], [2.118, 3.91, 20.666], [9.887, 7.325, 20.829], [0.75, 2.152, 22.748], [4.885, 7.398, 23.038], [4.487, 0.451, 20.816], [5.972, 7.415, 19.308], [3.948, 5.881, 16.322], [10.128, 9.221, 19.121], [10.492, 9.325, 14.269], [5.095, 8.899, 15.972], [8.366, 1.177, 15.91], [0.746, 0.457, 19.393], [6.26, 6.73, 15.052], [7.34, 3.861, 20.594], [1.275, 8.009, 13.912], [8.97, 8.916, 17.236], [10.045, 0.483, 15.163], [10.29, 10.248, 16.863], [2.192, 9.824, 18.702], [0.318, 1.985, 14.598], [2.54, 8.67, 15.0], [4.672, 3.85, 20.825], [2.115, 5.916, 16.65], [3.112, 0.694, 16.569], [2.095, 3.912, 13.447], [5.309, 5.103, 15.444], [9.584, 4.8, 13.617], [7.948, 2.885, 16.425], [1.951, 0.523, 20.818], [7.291, 3.258, 14.503], [3.21, 2.49, 16.973], [7.57, 8.75, 18.602], [1.797, 3.891, 16.518], [2.016, 7.635, 17.427]]}, "structure_after_r2SCAN": {"cell_angstrom": [10.5, 10.5, 30.0], "elements": "Si Si O O Si O O Si O Si Si Si O O O O Si Si O O O O Si O O O O O Si O Si O O O O O Si O Si O Si O O O O O O O O O Si O Si Si Si Si O Si O O O O O Si Si O O O O O O Si O Hf O Hf O O O O O O O O O Hf O Hf Hf O O O O O O Hf Hf O Hf Hf O O O O O O Hf Hf O Hf Hf Hf O O Hf O Hf O O Hf O Hf O O Hf Hf O Hf O O O O O O Hf O O O O Hf O Hf O O O O O Nb O O Nb Nb Ga O O O O O Ga O O Nb O Nb O O Nb O O O", "tags": "01100001000110100010110101011010010101101011100000010111000111101101010122212111112121121221121211112112222111212221222222221211222111221122111111111111111111111111111111", "positions_angstrom": [[4.136, 7.156, 6.628], [7.366, 10.188, 12.297], [7.718, 3.325, 11.639], [8.192, 3.64, 8.946], [0.783, 10.255, 6.28], [3.46, 0.611, 9.312], [5.888, 6.121, 8.846], [3.479, 5.063, 12.701], [10.328, 5.417, 8.225], [1.398, 2.364, 6.773], [1.23, 7.497, 6.199], [6.736, 8.512, 14.836], [8.534, 9.408, 11.465], [1.045, 3.868, 6.349], [2.512, 2.758, 10.288], [9.166, 0.664, 9.145], [3.33, 0.616, 7.704], [4.938, 7.411, 9.243], [4.933, 5.18, 13.392], [4.761, 0.127, 7.165], [5.68, 2.129, 12.938], [8.174, 8.994, 15.446], [5.347, 4.935, 7.824], [3.546, 0.859, 11.836], [4.253, 4.158, 8.734], [6.712, 9.174, 13.357], [7.31, 9.97, 7.381], [1.494, 6.675, 10.109], [9.065, 7.92, 11.248], [4.71, 5.647, 6.509], [8.803, 3.648, 10.461], [0.608, 2.029, 8.154], [0.932, 1.259, 5.644], [1.079, 0.589, 10.409], [3.703, 7.352, 8.187], [3.858, 4.739, 11.177], [5.804, 9.42, 7.449], [5.112, 2.459, 10.459], [9.379, 5.847, 12.275], [8.168, 1.87, 6.999], [10.499, 1.461, 9.556], [9.794, 10.191, 6.876], [8.025, 1.043, 12.949], [6.156, 0.162, 11.312], [2.705, 6.512, 12.54], [0.265, 6.257, 5.756], [1.03, 7.616, 7.828], [5.348, 8.243, 6.381], [2.071, 10.156, 7.298], [5.714, 8.797, 8.953], [7.937, 3.423, 7.373], [10.018, 2.603, 10.559], [8.584, 0.428, 7.623], [2.587, 1.147, 10.55], [3.935, 3.531, 10.151], [2.559, 7.373, 11.133], [6.418, 3.913, 7.196], [10.377, 4.962, 6.662], [2.784, 7.264, 5.771], [4.11, 7.503, 10.63], [2.0, 8.699, 11.9], [9.54, 5.033, 10.87], [7.812, 2.814, 18.08], [0.256, 6.779, 8.993], [5.099, 1.347, 11.643], [9.558, 7.642, 9.711], [2.973, 2.084, 7.075], [10.282, 7.287, 12.254], [0.846, 8.879, 5.429], [8.043, 6.77, 11.869], [8.918, 4.305, 6.418], [7.268, 2.516, 12.991], [3.94, 0.728, 24.086], [10.56, 7.726, 22.622], [6.426, 2.476, 22.322], [8.948, 5.977, 20.047], [6.423, 5.975, 22.329], [5.057, 7.795, 20.499], [4.929, 9.105, 18.303], [10.393, 5.819, 18.604], [4.784, 3.004, 18.14], [9.799, 3.987, 16.141], [1.174, 9.474, 22.33], [7.595, 6.094, 18.518], [1.172, 5.977, 22.336], [0.81, 4.174, 14.587], [6.756, 4.493, 16.556], [2.647, 2.477, 23.714], [3.728, 9.42, 16.57], [9.188, 4.225, 24.091], [9.149, 2.481, 22.127], [7.734, 7.804, 20.394], [10.332, 0.726, 20.495], [3.902, 2.483, 22.13], [7.856, 0.707, 20.054], [10.559, 4.226, 22.619], [3.807, 2.478, 20.008], [5.116, 6.06, 18.602], [1.074, 4.133, 18.851], [8.843, 2.405, 19.974], [6.424, 9.475, 22.327], [4.697, 3.457, 15.428], [10.314, 4.168, 20.469], [3.9, 9.474, 22.134], [3.938, 4.226, 24.089], [9.146, 5.975, 22.134], [2.646, 5.975, 23.719], [3.793, 9.562, 19.967], [2.567, 7.783, 19.973], [8.882, 9.52, 20.086], [2.645, 9.474, 23.717], [1.022, 7.547, 18.635], [9.188, 0.728, 24.081], [9.187, 7.726, 24.092], [7.895, 9.474, 23.715], [2.337, 5.774, 18.305], [10.563, 0.726, 22.614], [6.747, 4.225, 24.14], [3.897, 5.975, 22.132], [7.896, 2.477, 23.711], [3.937, 7.725, 24.087], [5.312, 0.726, 22.616], [6.749, 0.728, 24.14], [1.497, 4.224, 24.146], [3.675, 6.0, 19.985], [7.894, 5.974, 23.717], [10.278, 7.741, 16.881], [6.422, 4.371, 18.687], [1.5, 0.727, 24.14], [1.497, 7.728, 24.15], [6.746, 7.726, 24.143], [10.429, 2.338, 18.594], [2.36, 2.366, 18.377], [1.41, 6.467, 14.854], [5.309, 4.226, 22.615], [9.149, 9.472, 22.132], [2.536, 4.202, 20.225], [10.308, 7.635, 20.429], [1.175, 2.478, 22.327], [5.309, 7.724, 22.616], [4.9, 0.77, 20.407], [6.384, 7.727, 18.896], [4.338, 6.102, 15.929], [10.52, 9.51, 18.762], [10.76, 9.529, 14.192], [5.496, 8.996, 15.718], [8.744, 1.357, 15.66], [1.118, 0.752, 18.946], [6.748, 6.874, 14.802], [7.774, 4.186, 20.211], [1.52, 8.195, 13.758], [9.4, 9.278, 16.84], [10.451, 0.761, 14.931], [10.79, 10.653, 16.673], [2.588, 10.097, 18.309], [0.663, 2.258, 14.33], [2.898, 8.889, 14.659], [5.086, 4.166, 20.417], [2.541, 6.171, 16.364], [3.54, 0.945, 16.172], [2.445, 4.109, 13.429], [5.716, 5.287, 15.11], [9.777, 4.969, 13.514], [8.262, 3.06, 16.191], [2.348, 0.834, 20.384], [7.449, 3.405, 14.333], [3.584, 2.727, 16.619], [7.998, 9.07, 18.18], [2.115, 4.133, 16.323], [2.46, 7.914, 17.071]]}, "run_times": ["melt and quench of 2 cells with the learned potential PET-MAD, 64 runs (170 atoms): 2,083 to 6,668 s each on 4 vCPUs (AMD EPYC, Intel Xeon).", "r²SCAN relaxation, 128 runs (170 atoms): 102 to 1,479 s each on 16 vCPUs (AMD EPYC, Intel Xeon).", "HSE06 single point, 4 runs (170 atoms): 487 to 857 s each on 16 vCPUs (AMD EPYC, Intel Xeon)."]}